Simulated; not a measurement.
{"formula": "VCuZnAl", "space_group": "P4mm", "property": "Bader charges", "method": {"name": "r²SCAN, with Bader's analysis of the density", "program": "our DFT code", "known_error": "In our tests on over 100 crystals, our DFT code's and VASP's mean charges of an element differed by 0.01 e in the median, and by about 0.3 e at most, in perchlorates, where our DFT code's match a calculation with all the electrons."}, "notes": ["A Bader charge is not an oxidation state: in a salt it's usually smaller, and in an alloy it also counts how the atoms share the space.", "Our own script averages the atoms' charges, and gives any maximum of the density on a bond between two like atoms of a non-metal or metalloid to those atoms.", "Electrons between the atoms, as in an electride, count as an atom's unless the density has a maximum there."], "caution": "The crystal's structure or ground state is in some doubt; see the notes after the results.", "structure": {"cell": {"a": 2.707, "c": 7.321}, "sites": [["V", "1a", 0, 0, 0], ["Cu", "1a", 0, 0, 0.4996], ["Zn", "1b", 0.5, 0.5, 0.7338], ["Al", "1b", 0.5, 0.5, 0.2674]], "relaxed_in": "r²SCAN", "starting_structure": "a calculated one from the Alexandria database"}, "values": {"mean_charges_e": {"V": 0.44, "Cu": -0.77, "Zn": -0.23, "Al": 0.56}, "mean_basin_volumes_Å3": {"V": 13.0, "Cu": 14.9, "Zn": 14.1, "Al": 11.7}}, "ground_state": {"method": "r²SCAN", "program": "our DFT code", "energy_above_hull_meV_per_atom": 34, "magnetic_order": "antiferromagnetic"}, "notes_on_the_results": {"notes": ["The remaining notes are on the crystal's structure and ground state.", "Only some starts reach its moments, and DFT often gives such a metal moments that the real one lacks, so this one's may not be real."]}, "run_times": {"this_property": ["Our DFT code, r²SCAN single point with Bader charges (8 atoms, 810 k-points, spin-polarised): 58 s on 4 vCPUs (AMD EPYC)."]}}